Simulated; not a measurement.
{"formula": "SrBiSbO6", "space_group": "P-31c", "property": "refractive index and optical absorption", "method": {"name": "r²SCAN by independent particles, moved to HSE06's gap, without excitons, local fields, phonons or spin–orbit coupling", "program": "dft", "known_error": "In our tests on 54 crystals with direct gaps over 1.2 eV, it missed the refractive index measured below the gap by 3% on average, while Abbe numbers were about a quarter too high, and absorption near the edge was often only half the measured."}, "notes": ["If p, d or f levels of Bi and Sb form a band edge, spin–orbit coupling mixes them, which can brighten a weak or forbidden transition, though not one that parity forbids, and can shrink the spread between polarisations.", "The onsets share the error of HSE06's gap. In our tests on 31 oxides and halides of Zn, Cd, Ga, In, Ge, Sn or Sb, HSE06's gap was nearly always narrower than the measured one, by 0.55 eV on average.", "The remaining notes are on the crystal's structure and ground state.", "The gap in r²SCAN is typically 20 to 30% too narrow, by our tests."], "values": {"refractive_index_at_long_wavelengths": 1.91, "electronic_permittivity": 3.64, "refractive_index_at_589_nm": 1.96, "refractive_index_at_589_nm_by_polarisation": {"across c": 1.99, "along c": 1.89}, "birefringence_at_long_wavelengths": 0.089, "birefringence_at_589_nm": 0.099, "abbe_number": 22, "onset_of_direct_absorption_at_1_per_μm_eV": 3.66, "onset_above_band_gap_eV": 0.34, "onset_of_direct_absorption_at_10_per_μm_eV": 4.18, "direct_absorption_at_589_nm_per_μm": 0, "efficiency_of_an_ideal_solar_cell_0.5_μm_thick_by_direct_absorption_percent": 0.7}, "structure": {"cell": {"a": 5.435, "c": 10.744}, "sites": [["Sr", "2b", 0, 0, 0], ["Bi", "2c", "1/3", "2/3", 0.25], ["Sb", "2d", "2/3", "1/3", 0.25], ["O", "12i", 0.0151, 0.3814, 0.6445]], "relaxed_in": "r²SCAN", "starting_structure": "a calculated one from the Alexandria database"}, "ground_state": {"method": "r²SCAN", "program": "dft", "energy_above_hull_meV_per_atom": 14, "magnetic_order": "none"}, "notes_on_the_results": {"notes": ["Every transition is moved up by 0.99 eV, which makes the least direct gap 3.42 eV, as in HSE06. The band gap in HSE06 is 3.32 eV, and without phonons nothing is absorbed between the two.", "The transition across r²SCAN's least direct gap, at Γ, is weak: its Kane energy 2|p|²/m is 0.05 eV, as a mean over polarisations (0.07 across c and 0.00 along c). That is summed over the 2 transitions within about 0.03 eV of the lowest. The first transition at that point whose mean Kane energy is 1 eV or more lies 0.63 eV higher.", "Some polarisation reaches 1 per μm at 3.64 eV, and at 3.75 eV all of them do, a spread of 0.11 eV. By axis, it is first reached at 3.64 eV across c and 3.75 eV along c.", "Up to 10 eV, the mean ε₂, smoothed, has 5 peaks, of which the lowest in energy and the most prominent are 2.9 at 4.7 eV, 2.6 at 7.1 eV, 4.3 at 7.6 eV and 5.1 at 9.7 eV."]}, "run_times": {"this_property": ["HSE06 single point with band energies (18 atoms, 48 k-points, bands at 3 k-points): 36 s on 16 vCPUs (AMD EPYC).", "r²SCAN single point with independent-particle optics, 2 runs (18 atoms, 75 k-points): 15 s (1 k-point for the optics, 37 empty bands) and 8.9 min (68 empty bands) on 4 vCPUs (AMD EPYC).", "Together these used 46 vCPU-minutes."]}}